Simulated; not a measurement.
{"subject": "ZnO with Br on 1.39% of the O sites (5.9×10²⁰ cm⁻³)", "series": ["Dopants on 1.39% of the O sites of ZnO (5.9×10²⁰ cm⁻³)", "Br on O in ZnO"], "host": {"name": "ZnO", "space_group": "P6_3mc", "conventional_vectors_ang": {"a": [3.235, 0.0, 0.0], "b": [-1.618, 2.802, 0.0], "c": [0.0, 0.0, 5.212]}, "about": "Its lattice was relaxed beforehand in our DFT code, with r²SCAN.", "conduction_edge_at": "Γ", "valence_edge_at": "Γ"}, "cell": {"about": "One neutral dopant in a periodic cell with the undoped lattice, so the dopants form an ordered array, all of them substitutional, with no pairs, clusters or compensating defects. It doesn't show whether so much can be dissolved, or how much of it would be active in a real sample. In particular, one neutral dopant can't form a negative DX centre by taking another's electron.", "formula": "Zn72O71Br", "nearest_dopants_apart_ang": 11.2, "vectors_ang": [[-9.706, -5.604, 0.0], [-9.706, 5.604, 0.0], [0.0, 0.0, -15.635]]}, "structure": {"method": "r²SCAN in VASP 6.6.1 (our patched build), on a k-mesh of 3×3×3, through Γ, with our own optimiser. PBEsol first relaxed 6 starts with no symmetry in a cell of 72 atoms: the dopant on its site, with its neighbours moved out or in, with a bond broken in either of two ways, and shaken. r²SCAN then relaxed the lowest few there, each with the symmetry that it nearly had, and the best once more with no symmetry and a bond stretched. The lowest, and up to three others that might be lower at this concentration, were then relaxed in this cell. A form with less symmetry is taken only if it's lower by about 0.03 eV. In r²SCAN, a dopant whose valence differs from the replaced atom's began with a moment, and unless one is given lost it, or was lower without it. A hybrid's own relaxation, which wasn't run, might trap a carrier that this leaves free.", "site": "O site, beside 4 Zn", "point_group": "3m", "keeps_the_site's_symmetry": true, "dopant's_move_ang": 0.06, "bonds_ang": ["Zn 2.460", "Zn 2.460", "Zn 2.460", "Zn 2.507"], "the_replaced_atom's_bonds_ang": ["Zn 1.971", "Zn 1.971", "Zn 1.971", "Zn 1.978"], "atoms_near_the_dopant_ang": ["Br 0.000 0.000 0.000", "Zn -1.995 -1.152 0.862", "Zn 0.000 2.304 0.862", "Zn 1.995 -1.152 0.862", "Zn 0.000 0.000 -2.507", "O -1.668 -0.963 -2.638", "O 0.000 1.926 -2.638", "O 1.668 -0.963 -2.638", "Zn 0.000 0.000 3.295", "O -3.310 -0.005 0.054", "O 1.659 -2.864 0.054", "O -1.659 -2.864 0.054", "O 1.650 2.869 0.054", "O -1.650 2.869 0.054", "O 3.310 -0.005 0.054", "O -1.650 -0.953 2.747", "O 0.000 1.905 2.747", "O 1.650 -0.953 2.747", "Zn -3.241 -0.012 -1.933", "Zn 1.631 -2.801 -1.933", "Zn -1.631 -2.801 -1.933", "Zn 1.610 2.813 -1.933", "Zn -1.610 2.813 -1.933", "Zn 3.241 -0.012 -1.933", "Zn 0.000 -3.717 0.697", "Zn 3.219 1.858 0.697", "Zn -3.219 1.858 0.697"]}, "lattice_strain": {"method": "r²SCAN in VASP 6.6.1 (our patched build): the doped cell's stress, less the undoped cell's and corrected for the plane waves' cutoff and the forces left on its atoms, over the host's stiffness. This is the strain that would free the cell, to first order, averaged over the dopant's orientations. It includes the free carriers' own effect. The bands below are at the undoped lattice, and the gap's further change is the undoped host's under this strain, in r²SCAN.", "known_error": "Against measured lattices, for 17 dopants in Si, Ge, diamond, GaAs, GaSb and two oxides, the median error in the strain over the dopants' density was 0.25 Å³, or 9%, with every sign right, which passed our check. In those oxides, Nb's in SrTiO₃ was 1% too large, and Sn's in In₂O₃ 37% too small. It has no layered host.", "mean_linear_strain_percent": 0.37, "by_axis_percent": {"across c": 0.331, "along c": 0.447}, "linear_strain_over_the_dopants'_density_ang3": 6.29, "gap's_further_change_eV": -0.018}, "bands": {"method": "Each method is a self-consistent run in VASP 6.6.1 (our patched build) on the structure above, with a Gaussian smearing of 0.08 eV and no spin–orbit coupling. Our own script unfolds its orbitals by projecting them on the host's Bloch states. A doped cell's band edge is where most of the weight of the host's edge state has gone, so the dopant's own states may lie in the gap beyond it. Where the dopant splits degenerate states, an edge or valley is the mean of those that fold onto one k-point of the cell. Changes are from the same cell with no dopant, and an edge's own shift is against the mean potential at the cores of the host's atoms beyond the dopant's neighbours. A share on an atom is that of the weight within all the atoms' spheres. Carriers count as free where over half of their orbital (or 35%, if that gives a whole number of them) lies on the host's few states nearest the edge, or nearly all on its nearest dozen, and the edge itself holds some. Two filled orbitals that share one such state evenly count as one. The plane waves reach 430 eV, with the PAW files Br_GW, O_GW and Zn_GW. The undoped host's Fermi surface for that many carriers comes from fine k-meshes of its primitive cell, in the same method, at 0 K, and gives the rigid bands' values. The unfolded band's shift and slope at one pair of k-points then give the values with the dopant, and those with the same carriers in a uniform background in its place. Those points lie away from the array's Bragg planes, on HSE06's surface for the nearest of 0.5, 1, 2 or 3 carriers in the cell. An ordered array also slows an orbital just by mixing in the host's states that it folds nearby, as a random alloy wouldn't. So the slope is divided by that which the same mixture of up to 14 of the nearest would have in the rigid bands. The Fermi level and the edges keep the array's repulsion between those states, except among nearly level ones, whose mean is taken. The optical mass is ne²/ε₀ωp², with ωp unscreened, so a measured plasma edge lies lower by about √ε∞. It has no enhancement by phonons. None of these functionals has the carriers' dynamical screening, which narrows a real doped crystal's gap, and only the hybrid has part of their exchange. The absorption edge is the lowest vertical transition that the carriers don't block, whether or not it's allowed, with no excitons or band tails. The band that holds no carriers is taken to shift as its edge does. The array folds host states near the conduction edge onto each other, and the dopant's self-consistent potential mixes them. The scattering potential is the root-mean-square matrix element between those that first become nearly level, about 0.54 eV from the edge and 0.40 Å⁻¹ apart, times the cell's volume. Where a second band is nearly level at the same wavevector, the mean includes the element with it too, which may be zero by symmetry. In the Born approximation the rate of scattering between them goes as its square. It isn't a mobility, and says nothing of scattering between other states. It's left out where the dopant mixes them strongly with further levels.", "known_error": "The masses missed our check against measured plasma energies: for 10 pairs of host and dopant, HSE06's median error was 32%, and the meta-GGAs' 19 to 34%. In HSE06, Mo in In₂O₃ got no mass, and counts as a miss. P in Ge was within 1%, Sn in In₂O₃ about 10% too light, C in GaAs 45% too heavy, and Nb in SrTiO₃ 65% too light. Two labs' masses for Al in ZnO themselves differ by a factor of 1.8. The rise of the absorption edge, or of the Fermi level over the valence edge, missed our check: for 10 donors in oxides and GaN, HSE06's was always above the measured one, by a median of 0.24 eV, or 82%, and the meta-GGAs' by 0.23 to 0.29 eV. It had the right order in 39 of the 41 pairs of one lab's samples that differ by over 0.05 eV. The gap's narrowing by carriers missed our check: for Si in β-Ga₂O₃ and Zn in GaAs, HSE06 gave only about 12% of that inferred from measurements, and the meta-GGAs about 5%. In our tests on F in ZnO and Al in Si, a cutoff of 620 eV with finer grids moved the meta-GGAs' change of gap, Fermi level and mass by at most 1%. For Al in 54 atoms of Si, a finer k-mesh moved HSE06's by 3%, 1% and under 1%. The array's shape matters. For 147 dopants in two shapes of cell, scaled to one concentration, r²SCAN's change of gap differed by a median of 0.012 eV (28% of it), and for one in ten by over 0.04 eV, or more than its own size. Between two shapes of cell, for 120 donors and acceptors in r²SCAN, the dopant's effect on the Fermi level differed by a median of 0.006 eV (2% of its depth), and for one in ten by over 0.04 eV (9%). Its effect on the mass differed by under 4% of the mass for nine in ten.", "r²SCAN, a meta-GGA": {"k_mesh": "3×3×3, through Γ", "spin": "It was run without spin.", "outcome": "Each dopant gives 1 free electron to the host's conduction band, or 5.9×10²⁰ cm⁻³.", "undoped_gap_eV": 1.232, "gap_change_eV": 0.008, "conduction_edge": {"shift_eV": 0.005, "weight_kept_percent": 99, "on_the_dopant_percent": 0.5}, "valence_edge": {"shift_eV": -0.003, "weight_kept_percent": 96, "on_the_dopant_percent": 0.1, "split_between": [{"shift_eV": -0.238, "weight_percent": 8}, {"shift_eV": 0.02, "weight_percent": 87}]}, "free_electrons": {"with_the_dopant": {"fermi_level_above_the_conduction_edge_eV": 0.867, "fermi_level_above_the_valence_edge_eV": 2.107, "absorption_edge's_rise_eV": 0.961, "optical_mass_in_electron_masses": 0.395, "unscreened_plasma_energy_eV": 1.43}, "undoped_in_a_uniform_background": {"gap_change_eV": -0.012, "fermi_level_above_the_conduction_edge_eV": 0.872, "absorption_edge's_rise_eV": 0.946, "optical_mass_in_electron_masses": 0.395, "unscreened_plasma_energy_eV": 1.43}, "undoped_with_rigid_bands": {"fermi_level_above_the_conduction_edge_eV": 0.869, "absorption_edge's_rise_eV": 0.955, "optical_mass_in_electron_masses": 0.395, "optical_mass_by_axis": {"across c": 0.401, "along c": 0.384}, "unscreened_plasma_energy_eV": 1.43, "states_at_the_fermi_level_per_eV_cm3": 1.4e+21}, "rigid_bands'_change_with_spin_orbit_coupling": {"fermi_level's_depth_eV": 0.0, "optical_mass_percent": 0}}, "band_at_the_fermi_surface": {"slope_over_the_undoped_band's": 1.0, "with_only_the_seven_nearest_put_down_to_the_array": 1.0, "with_the_array's_own_slowing": 1.0, "weight_kept_percent": 98, "on_the_dopant_percent": 0.6, "mostly_in_its_shell": "p", "on_the_replaced_atom_when_undoped_percent": 0.8}, "scattering_potential_for_electrons_eV_ang3": 62.0}, "TASK, a meta-GGA made for band gaps": {"k_mesh": "3×3×3, through Γ", "spin": "It was run without spin.", "outcome": "Each dopant gives 1 free electron to the host's conduction band, or 5.9×10²⁰ cm⁻³.", "undoped_gap_eV": 2.066, "gap_change_eV": -0.019, "conduction_edge": {"shift_eV": -0.021, "weight_kept_percent": 98, "on_the_dopant_percent": 0.5}, "valence_edge": {"shift_eV": -0.001, "weight_kept_percent": 96, "on_the_dopant_percent": 0.1, "split_between": [{"shift_eV": -0.246, "weight_percent": 8}, {"shift_eV": 0.022, "weight_percent": 87}]}, "free_electrons": {"with_the_dopant": {"fermi_level_above_the_conduction_edge_eV": 0.789, "fermi_level_above_the_valence_edge_eV": 2.836, "absorption_edge's_rise_eV": 0.859, "optical_mass_in_electron_masses": 0.397, "unscreened_plasma_energy_eV": 1.43}, "undoped_in_a_uniform_background": {"gap_change_eV": -0.029, "fermi_level_above_the_conduction_edge_eV": 0.793, "absorption_edge's_rise_eV": 0.852, "optical_mass_in_electron_masses": 0.397, "unscreened_plasma_energy_eV": 1.43}, "undoped_with_rigid_bands": {"fermi_level_above_the_conduction_edge_eV": 0.789, "absorption_edge's_rise_eV": 0.877, "optical_mass_in_electron_masses": 0.398, "optical_mass_by_axis": {"across c": 0.404, "along c": 0.386}, "unscreened_plasma_energy_eV": 1.43, "states_at_the_fermi_level_per_eV_cm3": 1.4e+21}}, "band_at_the_fermi_surface": {"slope_over_the_undoped_band's": 1.0, "with_only_the_seven_nearest_put_down_to_the_array": 1.0, "with_the_array's_own_slowing": 1.0, "weight_kept_percent": 98, "on_the_dopant_percent": 0.6, "mostly_in_its_shell": "s", "on_the_replaced_atom_when_undoped_percent": 0.7}, "scattering_potential_for_electrons_eV_ang3": 83.0}, "LAK, a meta-GGA made for gaps and bonding": {"k_mesh": "3×3×3, through Γ", "spin": "It was run without spin.", "outcome": "Each dopant gives 1 free electron to the host's conduction band, or 5.9×10²⁰ cm⁻³.", "undoped_gap_eV": 1.463, "gap_change_eV": 0.019, "conduction_edge": {"shift_eV": 0.014, "weight_kept_percent": 99, "on_the_dopant_percent": 0.5}, "valence_edge": {"shift_eV": -0.004, "weight_kept_percent": 96, "on_the_dopant_percent": 0.1, "split_between": [{"shift_eV": -0.241, "weight_percent": 9}, {"shift_eV": 0.02, "weight_percent": 87}]}, "free_electrons": {"with_the_dopant": {"fermi_level_above_the_conduction_edge_eV": 0.83, "fermi_level_above_the_valence_edge_eV": 2.312, "absorption_edge's_rise_eV": 0.935, "optical_mass_in_electron_masses": 0.398, "unscreened_plasma_energy_eV": 1.43}, "undoped_in_a_uniform_background": {"gap_change_eV": -0.004, "fermi_level_above_the_conduction_edge_eV": 0.836, "absorption_edge's_rise_eV": 0.918, "optical_mass_in_electron_masses": 0.398, "unscreened_plasma_energy_eV": 1.43}, "undoped_with_rigid_bands": {"fermi_level_above_the_conduction_edge_eV": 0.835, "absorption_edge's_rise_eV": 0.921, "optical_mass_in_electron_masses": 0.398, "optical_mass_by_axis": {"across c": 0.403, "along c": 0.388}, "unscreened_plasma_energy_eV": 1.43, "states_at_the_fermi_level_per_eV_cm3": 1.4e+21}}, "band_at_the_fermi_surface": {"slope_over_the_undoped_band's": 1.0, "with_only_the_seven_nearest_put_down_to_the_array": 1.0, "with_the_array's_own_slowing": 1.0, "weight_kept_percent": 98, "on_the_dopant_percent": 0.6, "mostly_in_its_shell": "p", "on_the_replaced_atom_when_undoped_percent": 0.7}, "scattering_potential_for_electrons_eV_ang3": 67.0}, "no_result": {"HSE06": "It wasn't run in this cell."}, "agreement": "The methods agree on the number of free carriers. At the undoped lattice the gap changes by no more than 0.01 eV in r²SCAN, and narrows in TASK, and widens in LAK. Against the rigid bands', the optical mass changes by no more than 8% in r²SCAN, TASK and LAK."}, "run_times": ["PBEsol relaxation of a doped cell in VASP, 6 runs (72 atoms): 606 to 1,198 s each on 8 vCPUs (AMD EPYC).", "r²SCAN relaxation of a doped cell in VASP, 3 runs (72 to 144 atoms): 2,019 to 9,328 s each on 32 vCPUs (AMD EPYC).", "r²SCAN bands of the doped cell in VASP (144 atoms): 2,829 s on 32 vCPUs (AMD EPYC).", "r²SCAN bands of the undoped cell in VASP (144 atoms): 1,694 s on 32 vCPUs (AMD EPYC).", "r²SCAN bands of the undoped cell with carriers in a uniform background in VASP (144 atoms): 1,873 s on 32 vCPUs (Intel Xeon).", "TASK bands of the doped cell in VASP (144 atoms): 4,602 s on 32 vCPUs (AMD EPYC).", "TASK bands of the undoped cell in VASP (144 atoms): 2,910 s on 32 vCPUs (Intel Xeon).", "TASK bands of the undoped cell with carriers in a uniform background in VASP (144 atoms): 2,340 s on 32 vCPUs (AMD EPYC).", "LAK bands of the doped cell in VASP (144 atoms): 1,898 s on 32 vCPUs (AMD EPYC).", "LAK bands of the undoped cell in VASP (144 atoms): 3,335 s on 32 vCPUs (AMD EPYC).", "LAK bands of the undoped cell with carriers in a uniform background in VASP (144 atoms): 2,055 s on 32 vCPUs (AMD EPYC).", "r²SCAN stress of the doped cell in VASP (144 atoms): 3,864 s on 32 vCPUs (AMD EPYC).", "r²SCAN stress of the undoped cell in VASP (144 atoms): 1,878 s on 32 vCPUs (Intel Xeon)."]}